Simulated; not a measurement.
{"formula": "Mg5Zn12Al2", "space_group": "C2/m", "property": "orbital make-up of the electronic states", "method": {"name": "r²SCAN, with Löwdin's projections of the states", "program": "our DFT code", "known_error": "In our tests on 61 crystals, our DFT code and VASP agreed within 0.05 eV on a centre and 1 point on a share nine times in ten, but another choice of orbitals often changes a share by 10 to 60% of itself, and typically moves a centre by 0.1 eV, or by 0.3 for an early metal's d and 0.7 for a metal's p."}, "notes": ["Our DFT code projects the states on free atoms' orbitals, made orthogonal by Löwdin's method, and our own script averages over energy, so counts and shares are approximate.", "A shell's centre is the mean energy of the middle 80% of its filled states, over all its element's atoms, and its marks are the means around their 10% and 90% points. Its count includes its share of the bonds, so a formally empty shell has one too.", "In our tests against measurement (in arXiv:1505.05245 and arXiv:2007.11150), r²SCAN put the d states of Zn and Cd 1.6 to 3.2 eV too high.", "Energies are from the Fermi level, and states are counted down to −17 eV. A shell may have gaps between its marks, so its centre is a mean and needn't be a level. Weight in a distant band can pull a mark far out, and the centre too.", "Densities of states are of both spins, and are converged to about 5%, except beside narrow peaks and in dips. Those at the Fermi level are averaged over about 0.1 eV, so beside a steep edge they take in its tail."], "caution": "Some of these results are doubtful; see the notes after them.", "values": {"filled_shells": {"Zn 3d": {"electrons_per_atom": 10.0, "centre_eV": -7.85, "lower_mark_eV": -8.4, "upper_mark_eV": -7.4}, "Al 3p": {"electrons_per_atom": 3.2, "centre_eV": -3.78, "lower_mark_eV": -8.1, "upper_mark_eV": -0.8}}, "states_at_the_fermi_level_per_eV_per_atom": 0.29, "mean_states_per_eV_per_atom_in_ranges_from_the_fermi_level": {"−1.5 to 0 eV": 0.3, "−0.3 to 0 eV": 0.29, "0 to 0.3 eV": 0.3, "0 to 1.5 eV": 0.29}, "shares_at_the_fermi_level_percent": {"Al 3p": 13, "Zn 3d": 2, "the rest": 86}, "states_at_the_fermi_level_per_eV_per_atom_of_its_element": {"Zn 3d": 0.008, "Al 3p": 0.35}}, "structure": {"cell": {"a": 15.436, "b": 6.548, "c": 6.295, "beta": 92.38}, "sites": [["Mg", "2a", 0, 0, 0], ["Mg", "4i", 0.2461, 0, 0.9368], ["Mg", "4i", 0.2951, 0, 0.4552], ["Zn", "4i", 0.1215, 0, 0.6], ["Zn", "4i", 0.4542, 0, 0.8175], ["Zn", "8j", 0.1114, 0.3046, 0.853], ["Zn", "8j", 0.1421, 0.1922, 0.2488], ["Al", "4h", 0, 0.2702, 0.5]], "relaxed_in": "r²SCAN", "starting_structure": "a calculated one from the Alexandria database"}, "ground_state": {"method": "r²SCAN", "program": "our DFT code", "energy_above_hull_meV_per_atom": 108, "magnetic_order": "none"}, "notes_on_the_results": {"notes": ["Within 1.5 eV of the Fermi level the density of states, per eV and atom and averaged over about 0.1 eV, is highest (0.34) at +1.45 eV. Within 1.5 eV of the Fermi level it is lowest (0.26) at +0.65 eV.", "The rest of the states lies in shells that aren't named, such as most elements' outer s, or in no orbital, as between the atoms. At the Fermi level it is so large that the named shells are a poor description. Most metals' empty p shells aren't projected on, so their neighbours' counts and shares take in part of that weight."]}, "run_times": {"this_property": ["Our DFT code, r²SCAN single point with density of states (19 atoms, 6×6×6 k-mesh, 11×11×11 k-mesh for the density of states): 50 s on 16 vCPUs (AMD EPYC)."]}}